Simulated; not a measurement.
{"formula": "Mn4Nb2O9", "space_group": "P-3c1", "property": "relaxed structure and ground state", "method": {"name": "r²SCAN+D4", "program": "dft", "in_general": "The crystal is relaxed with density functional theory in a plane-wave PAW code, using r²SCAN+D4, with spin. That is r²SCAN, a meta-GGA functional, with the D4 correction for dispersion forces. DFT starts from a learned potential's guess (PET-MAD or PET-OMat) where that lies near the starting structure, and from the starting structure too where the guess goes far. A few collinear magnetic orders are tried wherever a moment survives, and the relaxation keeps the starting symmetry unless such an order lowers it. All this is at 0 K, for perfectly ordered crystals, without zero-point energy, spin–orbit coupling or a Hubbard U. D4 adds an attraction between pairs of atoms, whose strength goes by their elements, their numbers of neighbours and their estimated charges, and a term for triples. For many elements the pairs' strength can change abruptly with the number of neighbours, which put steps of up to 40 meV per atom in the energies of their measured crystals as we scaled the cells. Such steps turned up with Be, Na, Mg, K, Ca, Cr, Mn, Fe, Co, Ni, Rb, Sr, Tc, Ru, Pd, In, Sn, Cs, Ba, Eu, Re, Os, Tl and Pb, though seldom with some of them. Smaller ones, of up to about 7 meV per atom, also turned up with some of the other elements, most often Mo and W."}, "notes": ["The dispersion term of r²SCAN+D4 can change abruptly with an atom's number of neighbours. As we scaled measured crystals' cells, this put steps of up to 36 meV per atom in the energies of some with Mn. We didn't check this crystal or its elements' references for such a step. One could make its cell and energy wrong."], "values": {"volume_Å3_per_atom": 11.44, "density_g_per_cm3": 5.32, "formation_energy_eV_per_atom": -2.49, "band_gap_eV": 1.96, "least_direct_gap_eV": 1.96, "magnetic_order": "antiferromagnetic", "net_spin_moment_μB_per_formula_unit": 0.0, "largest_atomic_spin_moment_μB": 4.09}, "structure": {"cell": {"a": 5.275, "c": 14.246}, "sites": [["Mn", "4d", "1/3", "2/3", 0.0175], ["Mn", "4d", "1/3", "2/3", 0.3017], ["Nb", "4c", 0, 0, 0.1419], ["O", "6f", 0.2806, 0, 0.25], ["O", "12g", 0.0252, 0.3383, 0.9147]], "relaxed_in": "r²SCAN+D4", "starting_structure": "a measured one from the Crystallography Open Database", "before_relaxation": {"space_group": "P-3c1", "cell": {"a": 5.329, "c": 14.315}, "sites": [["Mn", "4d", "1/3", "2/3", 0.019], ["Mn", "4d", "1/3", "2/3", 0.3034], ["Nb", "4c", 0, 0, 0.1426], ["O", "6f", 0.276, 0, 0.25], ["O", "12g", 0.028, 0.336, 0.914]]}}, "measured": ["Measured at an unlisted temperature: a = 5.329 Å and c = 14.315 Å (Rohweder and Müller-Buschbaum, Journal of the Less Common Metals, 1988; COD 2002395). The relaxed volume is 2.5% smaller. In the measured cell, the relaxed fractional coordinates put every atom within 0.03 Å of its measured place."], "notes_on_the_results": {"notes": ["Relaxed Mn₄Nb₂O₉: space group P-3c1, 30 atoms in the primitive cell, 11.44 Å³ per atom, 5.32 g/cm³", "Neighbours: Mn1 has 6 O (3 at 2.11 and 3 at 2.23 Å) [MnO₆ octahedron, angles 82 to 101°]. Mn2 has 6 O (3 at 2.05 and 3 at 2.33 Å) [MnO₆ octahedron, uneven bonds, angles 77 to 108°]. Nb has 6 O (3 at 1.90 and 3 at 2.14 Å) [NbO₆ octahedron, uneven bonds, angles 74 to 103°]. O1 has 2 Mn at 2.05 Å and 2 Nb at 2.14 Å. O2 has 1 Nb at 1.90 Å and 3 Mn (1 at 2.11, 1 at 2.23 and 1 at 2.33 Å). The shortest Mn–Mn distance is 3.07 Å, Nb–Nb 3.08 Å and Mn–Nb 3.15 Å.", "Formation energy: −2.490 eV per atom, from antiferromagnetic δ-Mn (space group Im-3m, not its usual form), bcc Nb (space group Im-3m) and O₂ molecules.", "Magnetism: antiferromagnetic, with no net moment. Spins are opposed in all of the Mn1–Mn1 pairs at 3.09 Å and in all of the Mn2–Mn2 pairs at 3.38 Å. The spins form alternating (100) layers, 1.5 to 3.0 Å apart. The moments within atomic spheres, whose radii are about 0.4 of each atom's shortest bond and so grow with it, are Mn1 ±4.09, Mn2 ±4.02 μB.", "This is the lowest state found from 52 collinear starts. On the structure relaxed from parallel spins, rougher runs with fewer k-points give the states these energies in meV per Mn, by the share of pairs that are opposed: this order (none of Mn1–Mn2 at 3.07 Å, all of Mn1–Mn1 at 3.11 Å and all of Mn2–Mn2 at 6.38 Å), −69; half of Mn1–Mn2 at 3.07 Å, all of Mn1–Mn1 at 3.11 Å and all of Mn2–Mn2 at 6.38 Å, −62; half of Mn1–Mn2 at 3.07 Å, all of Mn1–Mn1 at 3.11 Å and none of Mn2–Mn2 at 6.38 Å, −62; all of Mn1–Mn2 at 3.07 Å, all of Mn1–Mn1 at 3.11 Å and all of Mn2–Mn2 at 6.38 Å, −56; parallel, 0. With each relaxed and with the full k-points, this state lies 73 meV per Mn below parallel spins. The list leaves out further states, from −57 up.", "Band gap (r²SCAN+D4): 1.96 eV, direct, at Γ."]}, "run_times": {"this_calculation": ["The learned potential PET-OMat, first guess at the structure, which DFT may not use (30 atoms): 15 s on 4 vCPUs (Intel Xeon).", "r²SCAN+D4 single point, 11 runs (30 atoms, 36 k-points, spin-polarised): from 11 s to 32 s (both of those: light settings) on 4 vCPUs, summing to 3.6 min.", "r²SCAN+D4 single point, 44 runs (spin-polarised): from 4 s (30 atoms, 36 k-points, light settings) to 30 s (60 atoms, 18 k-points, light settings) on 16 vCPUs, summing to 7.3 min.", "r²SCAN+D4 relaxation, 2 runs (30 atoms, 36 k-points, spin-polarised, 6 steps): 13 to 44 s each on 16 vCPUs (AMD EPYC).", "r²SCAN+D4 single point with band energies, 2 runs (30 atoms, 144 k-points, spin-polarised): 16 s (bands at 4 k-points) and 32 s (bands at 48 k-points) on 16 vCPUs (AMD EPYC).", "Together these used 2.7 vCPU-hours."]}}